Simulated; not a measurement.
{"material": "amorphous In₄₃Al₂₈Sn₂₁Zn₈ oxide", "family": "amorphous oxide semiconductors", "design": {"base": "In", "second": "Zn", "second_percent": 8, "third": "Al", "third_percent": 28, "fourth": "Sn", "fourth_percent": 21}, "nominal_atomic_percent": {"Al": 10.92, "In": 16.76, "O": 61.01, "Sn": 8.19, "Zn": 3.12}, "method": "One cell of this glass, which learned potentials quenched from the melt and DFT then relaxed. One cell's values scatter about the glass's. Springs kept the hot anions from pairing. So fast a quench leaves more disorder than a real glass has, and the composition may really crystallise or unmix. VASP then calculated the cells in r²SCAN+rVV10 at one k-point, without spin. A cell counts as relaxed if no force is over 0.15 eV/Å. A learned potential proposes how the ions follow a strain or a field, and directions in which it slides are pinned. That can leave one cell's modulus a fifth too high. The moduli are Voigt's averages, an upper bound. Neighbours are counted within 1.32 times the cation's usual distance to its three nearest anions, and their means are over the cations. The mean bond length averages each kind of bond's median. The formation energy is from the elements' crystals and molecules, whose runs had their own cutoff and k-meshes, with no correction. The electrons' responses are plain r²SCAN's. ε∞ is from our DFT code, by perturbation theory on a 3×3×3 mesh, with the cells as VASP had relaxed them. The ions' part of κ is VASP's, with Born charges from a finite field at one k-point. The spectrum is VASP's, of independent electrons on a 3×3×3 mesh, with the empty bands raised by HSE06's shift. Tauc's line is fitted where α is 30,000 to 200,000 per cm, and no gap is given where it ends well below the cells' lowest transitions. The index is at 633 nm, from our DFT code's ε∞, with that spectrum's dispersion.", "check_against_measurements": {"summary": "Against measurements on dense films and bulk glasses of oxides and oxynitrides, this method's mean error, and its root-mean-square error in a change, were: density 1% low and 5% (45 cases); Young's modulus 18% low and 21% (29 cases); index 1% high and 3% (34 cases); dielectric constant κ 3% low and 37% (76 cases); Tauc gap 13% low and 23% (31 cases, and 1 with no value). Over amorphous materials of all sorts, they were 1% high and 2% for 50 bond lengths, and 1% high and 13% for 53 coordination numbers. No formation energy or thermal conductivity was compared. Those cases had ε∞ from VASP's finite field at one k-point, so the index and κ with our DFT code's ε∞ haven't been compared with measurements.", "properties": {"density": {"bar": "met", "least_change_taken_as_resolved": "12%"}, "Young's modulus": {"bar": "missed, with an error in a change of 21% (23% among films), against a bar of 11% and 64% for predicting no change", "least_change_taken_as_resolved": "26%"}, "refractive index": {"bar": "missed, with an error in a change of 4.1% among films, against a bar of 3.5% and 19% for predicting no change", "least_change_taken_as_resolved": "7%"}, "dielectric constant κ": {"bar": "missed, with an error in a change of 37% (45% among films), against a bar of 15% and 90% for predicting no change", "least_change_taken_as_resolved": "57%"}, "mean bond length": {"bar": "missed, with an error in a change of 2.7% among films, against a bar of 2% and 22% for predicting no change", "least_change_taken_as_resolved": "4%"}, "mean coordination number": {"bar": "missed, with an error in a change of 13% (15% among films), against a bar of 10% and 69% for predicting no change", "least_change_taken_as_resolved": "17%"}}}, "atoms_in_the_cell": {"Al": 11, "In": 17, "O": 61, "Sn": 8, "Zn": 3}, "density_g_per_cm3": 5.951, "youngs_modulus_gpa": 139.521, "mean_coordination": 5.333, "mean_bond_length_angstrom": 2.037, "formation_energy_ev_per_atom": -2.158, "static_dielectric_constant": 13.153, "refractive_index": 2.035, "bulk_modulus_gpa": 122.671, "shear_modulus_gpa": 53.234, "electronic_dielectric_constant": 3.973, "hse06_gap_between_levels_at_gamma_ev": 2.823, "failures": [], "structure_from_the_learned_potential": {"cubic_cell_side_angstrom": 10.699, "positions_angstrom": {"Al": [[5.505, 10.56, 3.351], [8.374, 6.505, 10.25], [0.001, 3.814, 4.009], [8.076, 5.554, 4.923], [2.794, 4.109, 0.315], [5.839, 1.61, 8.644], [5.853, 4.003, 10.346], [8.093, 0.27, 6.703], [0.841, 2.177, 1.348], [2.413, 8.523, 9.773], [0.633, 10.647, 8.496]], "In": [[3.661, 5.914, 8.866], [1.532, 9.898, 2.076], [5.84, 5.247, 2.809], [9.477, 7.779, 7.567], [6.458, 0.92, 0.818], [1.937, 8.391, 6.596], [5.819, 8.479, 8.734], [6.759, 8.096, 5.521], [0.201, 6.736, 0.876], [0.04, 4.566, 9.424], [2.473, 6.772, 3.435], [2.488, 2.937, 7.417], [3.31, 1.067, 9.953], [10.264, 8.249, 4.296], [1.322, 0.756, 5.409], [6.654, 2.219, 4.805], [4.789, 8.539, 1.333]], "O": [[1.3, 8.457, 0.426], [3.215, 4.869, 7.065], [2.562, 3.063, 9.603], [6.566, 3.852, 1.257], [9.153, 9.551, 2.892], [2.446, 3.139, 1.779], [5.092, 10.47, 8.885], [8.287, 0.697, 5.044], [0.246, 7.174, 6.015], [0.195, 9.365, 7.404], [9.328, 5.148, 0.472], [5.059, 0.659, 4.813], [8.514, 1.881, 0.975], [8.948, 7.67, 0.859], [1.589, 4.65, 4.265], [10.598, 3.57, 2.273], [6.135, 6.093, 4.915], [8.37, 7.393, 4.265], [9.199, 1.395, 7.524], [0.151, 0.946, 2.491], [7.025, 5.436, 9.817], [6.863, 0.893, 2.873], [8.466, 2.775, 3.562], [5.192, 3.479, 3.948], [9.995, 10.634, 9.719], [8.103, 9.22, 6.748], [7.552, 3.828, 6.057], [3.118, 8.518, 2.551], [2.24, 7.379, 8.434], [7.916, 5.226, 3.138], [2.944, 6.942, 5.432], [8.085, 6.322, 6.702], [9.73, 4.786, 5.125], [4.32, 4.894, 10.56], [0.502, 7.013, 2.894], [7.044, 9.544, 0.837], [8.891, 3.761, 8.51], [5.226, 8.807, 6.718], [0.6, 4.152, 7.381], [7.322, 0.974, 9.508], [1.954, 0.797, 0.812], [2.745, 2.302, 5.176], [2.827, 10.163, 6.168], [9.924, 6.558, 9.229], [6.191, 7.041, 1.696], [4.142, 8.027, 10.1], [0.059, 2.65, 10.402], [1.598, 5.387, 10.652], [7.775, 7.989, 9.22], [10.652, 2.356, 5.072], [6.058, 3.439, 8.617], [4.127, 1.701, 7.793], [2.214, 10.135, 9.141], [5.131, 2.105, 10.418], [6.497, 1.046, 6.977], [5.467, 6.325, 7.811], [3.742, 5.316, 2.731], [6.18, 8.968, 3.653], [4.693, 10.594, 1.776], [1.018, 9.725, 4.233], [1.125, 1.323, 7.493]], "Sn": [[7.102, 4.948, 7.839], [9.114, 1.78, 9.634], [9.595, 3.214, 6.59], [8.552, 3.821, 1.814], [3.205, 3.525, 3.663], [8.942, 0.86, 3.133], [7.679, 8.25, 2.381], [4.626, 0.054, 6.698]], "Zn": [[1.385, 5.513, 6.097], [8.624, 9.409, 10.356], [4.547, 5.98, 6.017]]}}, "structure_relaxed_by_dft": {"cubic_cell_side_angstrom": 10.684, "positions_angstrom": {"Al": [[5.481, 10.545, 3.337], [8.363, 6.496, 10.233], [0.012, 3.815, 4.007], [8.07, 5.546, 4.915], [2.798, 4.106, 0.317], [5.83, 1.615, 8.628], [5.842, 3.991, 10.332], [8.085, 0.263, 6.691], [0.841, 2.175, 1.353], [2.395, 8.506, 9.754], [0.634, 10.634, 8.476]], "In": [[3.658, 5.917, 8.858], [1.524, 9.874, 2.079], [5.834, 5.231, 2.8], [9.463, 7.767, 7.552], [6.447, 0.917, 0.808], [1.936, 8.381, 6.571], [5.811, 8.481, 8.74], [6.721, 8.077, 5.514], [0.2, 6.719, 0.883], [0.052, 4.56, 9.407], [2.465, 6.756, 3.432], [2.484, 2.932, 7.41], [3.313, 1.055, 9.96], [10.235, 8.24, 4.294], [1.306, 0.756, 5.395], [6.65, 2.215, 4.801], [4.776, 8.513, 1.331]], "O": [[1.282, 8.447, 0.424], [3.213, 4.861, 7.059], [2.561, 3.054, 9.595], [6.566, 3.825, 1.253], [9.136, 9.543, 2.875], [2.452, 3.123, 1.772], [5.086, 10.472, 8.906], [8.29, 0.69, 5.034], [0.241, 7.161, 6.002], [0.185, 9.36, 7.381], [9.318, 5.138, 0.467], [5.053, 0.658, 4.803], [8.52, 1.863, 0.984], [8.937, 7.655, 0.86], [1.599, 4.648, 4.267], [10.592, 3.573, 2.273], [6.124, 6.072, 4.905], [8.344, 7.39, 4.258], [9.185, 1.391, 7.513], [0.165, 0.951, 2.513], [7.017, 5.425, 9.808], [6.847, 0.886, 2.864], [8.449, 2.779, 3.561], [5.188, 3.47, 3.948], [9.989, 10.624, 9.709], [8.082, 9.197, 6.729], [7.543, 3.822, 6.051], [3.109, 8.502, 2.549], [2.226, 7.369, 8.411], [7.912, 5.229, 3.126], [2.96, 6.944, 5.417], [8.076, 6.312, 6.687], [9.721, 4.78, 5.121], [4.321, 4.892, 10.549], [0.491, 7.0, 2.898], [7.027, 9.523, 0.826], [8.878, 3.752, 8.509], [5.214, 8.812, 6.727], [0.596, 4.143, 7.372], [7.316, 0.986, 9.494], [1.948, 0.788, 0.821], [2.742, 2.291, 5.155], [2.815, 10.162, 6.16], [9.911, 6.545, 9.21], [6.181, 7.021, 1.689], [4.12, 8.008, 10.083], [0.064, 2.652, 10.396], [1.608, 5.388, 10.642], [7.768, 7.976, 9.207], [10.634, 2.353, 5.063], [6.048, 3.441, 8.598], [4.128, 1.706, 7.777], [2.215, 10.118, 9.117], [5.129, 2.119, 10.402], [6.492, 1.043, 6.965], [5.462, 6.329, 7.8], [3.738, 5.305, 2.713], [6.157, 8.951, 3.641], [4.673, 10.579, 1.759], [1.018, 9.697, 4.233], [1.113, 1.332, 7.481]], "Sn": [[7.087, 4.948, 7.826], [9.108, 1.787, 9.62], [9.579, 3.207, 6.582], [8.549, 3.819, 1.81], [3.204, 3.52, 3.654], [8.93, 0.866, 3.119], [7.667, 8.231, 2.374], [4.612, 0.064, 6.683]], "Zn": [[1.379, 5.51, 6.1], [8.627, 9.394, 10.345], [4.535, 5.945, 6.004]]}}, "run_times": ["r²SCAN response to a field in our DFT code, 4 runs (100 to 103 atoms): 27 to 40 s each on one H100."]}